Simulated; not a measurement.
{"formula": "Rb4CaZn3F12", "space_group": "Im-3m", "property": "Bader charges", "method": {"name": "r²SCAN, with Bader's analysis of the density", "program": "our DFT code", "known_error": "In our tests on over 100 crystals, our DFT code's and VASP's mean charges of an element differed by 0.01 e in the median, and by about 0.3 e at most, in perchlorates, where our DFT code's match a calculation with all the electrons."}, "notes": ["A Bader charge is not an oxidation state: in a salt it's usually smaller, and in an alloy it also counts how the atoms share the space.", "Our own script averages the atoms' charges, and gives any maximum of the density on a bond between two like atoms of a non-metal or metalloid to those atoms.", "The remaining notes are on the crystal's structure and ground state.", "The gap of a halide in r²SCAN is typically 25 to 35% too narrow, by our tests."], "structure": {"cell": {"a": 8.38}, "sites": [["Rb", "8c", 0.25, 0.25, 0.25], ["Ca", "2a", 0, 0, 0], ["Zn", "6b", 0, 0.5, 0.5], ["F", "12d", 0.25, 0, 0.5], ["F", "12e", 0.2635, 0, 0]], "relaxed_in": "r²SCAN", "starting_structure": "a calculated one from the Alexandria database"}, "values": {"mean_charges_e": {"Rb": 0.9, "Ca": 1.65, "Zn": 1.51, "F": -0.82}, "mean_basin_volumes_Å3": {"Rb": 22.6, "Ca": 10.9, "Zn": 8.6, "F": 13.9}}, "ground_state": {"method": "r²SCAN", "program": "our DFT code", "energy_above_hull_meV_per_atom": 4, "magnetic_order": "none"}, "run_times": {"this_property": ["Our DFT code, r²SCAN single point with Bader charges (20 atoms, 5×5×5 k-mesh): 21 s on 4 vCPUs (Intel Xeon)."]}}